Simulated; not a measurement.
{"series": "TiI4* + AlH2* → AlH2I* + TiI3*, on the clean faces of conductors", "what_changes": "the face", "about": "These values are gathered from the members' own records, and the series may have further members that aren't given here. A pair of members is compared in the methods that have both. The methods disagree on it if two put it in opposite orders, each by more than any stated margin, and it's otherwise too close to tell if one is within that margin. Signs are counted likewise. A percentage is null where the mean size is within the margin. Agreement between methods doesn't show that they're right.", "quantities": [{"quantity": "the reaction's energy, in eV", "methods_and_checks": ["Plane-wave PAW DFT. rev-vdW-DF2 made the structures and vibrations, from starts that learned potentials proposed, and r²SCAN+rVV10, optB88-vdW and RPBE are single points on those structures. optB88-vdW is close kin to rev-vdW-DF2, so their agreement shows little, and RPBE has no dispersion, so it binds large fragments too weakly. A star marks what is adsorbed. Each fragment is alone in its cell on a clean face, where a film that grows is crowded and rough. Energies are electronic, with no zero-point energy unless they say so. Against 9 binding energies of H, O and small molecules on Ru, Rh and Ir, derived from measurements, the mean absolute error was 0.33 eV (29% of the mean size) in rev-vdW-DF2, 0.49 (43%) in r²SCAN+rVV10, 0.33 (29%) in optB88-vdW and 0.29 (25%) in RPBE. In rev-vdW-DF2, all of them were too strong. RPBE's error is mostly that of NH₃ and two alkanes, which it binds too weakly or not at all. In rev-vdW-DF2, 7 differences between them of over 0.2 eV (0.61 on average) were 25% off, and 100% had the right sign. So rev-vdW-DF2 missed our pass mark (0.2 eV and 25%, with differences under 50% off and 85% right in sign). Trends between faces are barely tested. No measured case had a halogen, a precursor or a large ligand, or was on Mo or a compound. In all 26 whole reactions that were checked against tabulated enthalpies (of metal halides, carbonyls and RuO₄), all four methods put the way from the gaseous precursor to the film too far uphill, by a mean 1.6 to 1.9 eV a molecule (47% to 57% of the mean size). Their spread doesn't show this error, and how it's shared among the steps is unknown."], "members": [{"member": "Al₃Ti(110)", "note": "TiI4* has a moment in r²SCAN+rVV10 that differs from rev-vdW-DF2's by over 2 μB, so that energy may include the slab's own magnetism.", "rev-vdW-DF2": -0.28, "r²SCAN+rVV10": -0.27, "optB88-vdW": -0.26, "RPBE": -0.4}, {"member": "γ-TiAl(110)", "note": "TiI4* is taken as it lands from the gas, with no full bond from its Ti to the slab. A form with one may be much lower, and may be the one in which it lands on another face. TiI4* has a moment, but r²SCAN+rVV10 would make the whole slab a magnet. So that method ran without spin, and its energy includes rev-vdW-DF2's change with spin, of -0.06 eV. TiI4* has a moment in RPBE that differs from rev-vdW-DF2's by over 2 μB, so that energy may include the slab's own magnetism. AlH2I* is 0.13 eV higher in rev-vdW-DF2 in the lowest pose found with no bond past the usual limit.", "rev-vdW-DF2": -1.84, "r²SCAN+rVV10": -2.02, "optB88-vdW": -1.67, "RPBE": -1.39}], "agreement": {"margin": 0.05, "all methods but RPBE": {"on_each_member's_sign": {"agree": 2, "disagree": 0}, "on_each_pair's_order": {"agree": 1, "disagree": 0}}, "all methods": {"on_each_member's_sign": {"agree": 2, "disagree": 0}, "on_each_pair's_order": {"agree": 1, "disagree": 0}}, "r²SCAN+rVV10 against rev-vdW-DF2": {"on_each_member's_sign": {"agree": 2, "disagree": 0}, "on_each_pair's_order": {"agree": 1, "disagree": 0}, "mean_difference": -0.085, "mean_absolute_difference_as_percent_of_the_mean_size": 9.0, "mean_absolute_difference_in_changes_between_members_as_percent_of_their_mean_size": 12.2}, "optB88-vdW against rev-vdW-DF2": {"on_each_member's_sign": {"agree": 2, "disagree": 0}, "on_each_pair's_order": {"agree": 1, "disagree": 0}, "mean_difference": 0.095, "mean_absolute_difference_as_percent_of_the_mean_size": 9.0, "mean_absolute_difference_in_changes_between_members_as_percent_of_their_mean_size": 9.6}, "RPBE against rev-vdW-DF2": {"on_each_member's_sign": {"agree": 2, "disagree": 0}, "on_each_pair's_order": {"agree": 1, "disagree": 0}, "mean_difference": 0.165, "mean_absolute_difference_as_percent_of_the_mean_size": 26.9, "mean_absolute_difference_in_changes_between_members_as_percent_of_their_mean_size": 36.5}}}, {"quantity": "the barrier, as the rise from the reactants to the highest of them, the top and the products, in eV", "methods_and_checks": ["Plane-wave PAW DFT. rev-vdW-DF2 made the structures and vibrations, from starts that learned potentials proposed, and r²SCAN+rVV10, optB88-vdW and RPBE are single points on those structures. optB88-vdW is close kin to rev-vdW-DF2, so their agreement shows little, and RPBE has no dispersion, so it binds large fragments too weakly. A star marks what is adsorbed. Each fragment is alone in its cell on a clean face, where a film that grows is crowded and rough. Energies are electronic, with no zero-point energy unless they say so. Against 15 barriers of small molecules on Ru, Rh, Ir and NiAl, derived from measurements (three are those of functionals that match molecular beams, one of them RPBE), the mean absolute error was 0.41 eV (46% of the mean size) in rev-vdW-DF2, 0.50 (55%) in r²SCAN+rVV10, 0.35 (39%) in optB88-vdW and 0.16 (18%) in RPBE. On average rev-vdW-DF2 put the 7 from the gas 0.56 eV (77%) too low, the 5 splittings on the surface 0.29 eV (31%) too low and the 3 recombinations 0.28 eV (22%) too high. In rev-vdW-DF2, 29 differences between them of over 0.2 eV (0.87 on average) were 58% off, and 86% had the right sign. So rev-vdW-DF2 missed our pass mark (0.2 eV and 25%, with differences under 50% off and 85% right in sign). RPBE met it. Trends between faces are barely tested. No measured case had a halogen, a precursor or a large ligand, or was on Mo or a silicide. In all 26 whole reactions that were checked against tabulated enthalpies (of metal halides, carbonyls and RuO₄), all four methods put the way from the gaseous precursor to the film too far uphill, by a mean 1.6 to 1.9 eV a molecule (47% to 57% of the mean size). Their spread doesn't show this error, and how it's shared among the steps is unknown."], "members": [{"member": "Al₃Ti(110)", "note": "TiI4* has a moment in r²SCAN+rVV10 that differs from rev-vdW-DF2's by over 2 μB, so that energy may include the slab's own magnetism. The top has a moment in r²SCAN+rVV10 that differs from rev-vdW-DF2's by over 2 μB, so that energy may include the slab's own magnetism.", "r²SCAN+rVV10": 0.25, "optB88-vdW": 0.28, "RPBE": 0.33}, {"member": "γ-TiAl(110)", "note": "On the lowest proposed path DFT couldn't converge this step's saddle, so the barrier is only an estimate, which may be too high or too low. TiI4* is taken as it lands from the gas, with no full bond from its Ti to the slab. A form with one may be much lower, and may be the one in which it lands on another face. TiI4* has a moment, but r²SCAN+rVV10 would make the whole slab a magnet. So that method ran without spin, and its energy includes rev-vdW-DF2's change with spin, of -0.06 eV. TiI4* has a moment in RPBE that differs from rev-vdW-DF2's by over 2 μB, so that energy may include the slab's own magnetism. AlH2I* is 0.13 eV higher in rev-vdW-DF2 in the lowest pose found with no bond past the usual limit. The top has a moment, but r²SCAN+rVV10 would make the whole slab a magnet. So that method ran without spin, and its energy includes rev-vdW-DF2's change with spin, of -0.05 eV. The top has a moment in RPBE that differs from rev-vdW-DF2's by over 2 μB, so that energy may include the slab's own magnetism. ", "rev-vdW-DF2": 0.0, "r²SCAN+rVV10": 0.0, "optB88-vdW": 0.0, "RPBE": 0.06}]}]}